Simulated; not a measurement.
{"material": "amorphous SiO₂/largely crystalline HfO₂ with an oxide layer of Ti, at 3.6×10¹⁴ cations/cm²", "family": "thinner and thicker dipole layers between amorphous silica and largely crystalline hafnia", "design": {"dopant": "Ti", "codopant": null, "share": 50, "cations": 4}, "added_cations_1e14_per_cm2": {"Ti": 3.63}, "method": "Learned potentials made this structure. NEP89 quenched the two films, and PET-MAD relaxed them, and then, with every mass set to 25 u, melted the middle of the stack at 5000 K, held it at 3200 K for 4.5 ps, cooled it to 1400 K in 9 ps and then to 100 K, and relaxed it. r²SCAN at 500 eV (PAW, Γ point, dipole correction) then relaxed it for up to 12 steps, towards 0.12 eV/Å. Atoms tagged 0 stayed where the potentials put them, and those tagged 2 moved as one body. The undoped stacks' and crystalline oxides' values were calculated beforehand in the DFT code, with the same PAW files. A threshold shift is the vacuum step of a blank, which is the same stack with a layer of HfO₂, less this stack's. The blank's layer has as many cations as this one. What HSE06 adds to the blank is taken from a blank with eight. No cell was tested for whether bonds still join the silica to the hafnia.", "check_against_measurements": "At this dose the method failed its check. With La, Al and Y, mean shifts from the blank were 0.165 V off, where predicting no shift gives 0.166, though the three came out in the measured order. From the stack with no layer, which wasn't the check's zero, they were 0.05 V off. The measured values were interpolated or scaled from other doses, and the other elements and quantities are unchecked at this one. Measured with Ti alone, in other stacks: about +0.25 V for 1 nm of its oxide (Maeng et al., Applied Physics Letters 96, 082905, 2010).", "limits": "There is no silicon channel, gate metal or fixed charge, and the layer was put at the interface by hand. The potentials have no explicit long-range electrostatics. PET-MAD's energies favour large dipoles more than r²SCAN's do, so it probably exaggerates differences between layers. The slab's free faces can set its gap. The melt's height is fixed by an assumed volume for each oxide, which the added thickness mostly repeats.", "note": "This is one small glass. Its step scatters from glass to glass by 0.6 to 1.2 V, depending on the layer, so only the mean of many is a prediction. A state's shares are as the DFT code divides it among the atoms, and another division would give other shares.", "zero_of_the_shifts": "The blank only adds HfO₂ to HfO₂, which should shift nothing, yet its vacuum step lies 0.21 ± 0.05 V from that of the stack with no layer, for an unknown cause. So the zero of these shifts is unsure by about that much, and those from the blank were mostly more negative than the measured ones. This layer's mean shift is negative from the blank and positive from the stack with no layer, so the calculation doesn't show which way it moves a threshold.", "threshold_shift_of_all_cells_V": {"mean": -0.083, "standard_error": 0.065, "cells": 126, "mean_from_the_stack_with_no_layer": 0.122}, "r2SCAN": {"vacuum_step_hafnia_less_silica_eV": -0.427, "slab_gap_eV": 2.364, "highest_filled_state_shares": {"Si": 0.0, "O": 0.95, "Hf": 0.05, "Ti": 0.0}, "lowest_empty_state_shares": {"Si": 0.01, "O": 0.19, "Hf": 0.03, "Ti": 0.77}, "threshold_shift_V": -1.508, "largest_force_left_eV_per_angstrom": 0.111, "dopants": {"Ti": {"effective_coordination_number": 4.51, "oxygen_bond_angstrom": 1.91, "share_of_its_oxygens_on_Si": 0.39, "share_of_its_oxygens_on_Hf": 0.78}}, "Si_O_Si_bridges": 41, "oxygens_on_one_Si": 14, "O_O_bonds": 0}, "structure_from_the_learned_potentials": {"cell_angstrom": [10.5, 10.5, 28.0], "elements": "Si O O O O Si Si O O O Si O Si O O Si Si O Si Si O O O O O O O Si O O Si O O O O O O O Si O Si Si O O Si O Si O O O O Si O O O O Si O O O Si O O Si O O Si O O Si Si Si O Hf Hf O O O O O O O O Hf O Hf O O O O O Hf O Hf O Hf O O O O O Hf Hf O O Hf Hf O O O O O Hf Hf O O O O Hf Hf O O O O Hf Hf O O O O Hf Hf O O Hf Hf O Hf Hf O O O Hf O O O Ti O O Ti O O Ti Ti O O", "tags": "000001011011011100101010101100101100001101100101011011011110000110100100221222121111112221212121122121112212111222111122122112111222222112212211111111111111", "positions_angstrom": [[2.89, 8.423, 5.943], [7.888, 6.806, 6.291], [8.286, 2.009, 7.27], [9.665, 8.575, 5.795], [4.387, 8.602, 5.368], [0.825, 1.128, 14.248], [6.776, 9.222, 8.825], [4.216, 3.948, 9.689], [0.983, 2.579, 13.552], [8.072, 8.752, 7.961], [8.555, 0.385, 12.623], [9.854, 6.72, 10.588], [1.938, 3.24, 7.01], [6.559, 10.371, 9.874], [7.272, 6.876, 13.218], [8.359, 6.501, 9.858], [1.843, 8.073, 8.484], [3.144, 2.26, 6.53], [6.474, 5.894, 12.155], [1.388, 6.0, 6.485], [5.618, 2.005, 10.744], [4.971, 0.527, 5.778], [3.073, 6.631, 17.898], [1.742, 9.541, 5.586], [0.218, 4.703, 12.126], [8.966, 5.626, 8.48], [7.438, 5.576, 10.854], [0.836, 3.221, 12.066], [0.643, 9.047, 7.943], [0.4, 2.81, 6.706], [10.352, 0.949, 10.373], [2.182, 4.626, 6.247], [2.958, 9.283, 12.397], [10.308, 2.341, 11.188], [7.006, 9.18, 5.533], [5.868, 2.868, 6.222], [1.496, 6.551, 8.016], [10.315, 5.756, 6.187], [4.076, 4.736, 15.361], [5.212, 7.01, 12.035], [8.16, 8.385, 6.366], [5.317, 0.36, 10.799], [4.141, 1.583, 12.8], [10.125, 0.452, 6.315], [8.85, 5.644, 6.856], [2.254, 3.162, 11.264], [0.329, 9.528, 6.405], [2.194, 8.362, 10.015], [4.987, 1.571, 8.282], [9.058, 0.187, 11.067], [1.409, 7.026, 12.355], [9.874, 1.693, 7.287], [1.219, 0.152, 10.747], [3.836, 10.474, 10.262], [2.157, 7.042, 5.508], [0.199, 1.046, 15.73], [2.53, 9.7, 10.887], [1.911, 5.504, 10.322], [3.372, 5.387, 14.068], [5.635, 9.435, 7.698], [4.702, 1.822, 6.689], [6.578, 3.609, 8.584], [3.113, 8.473, 7.56], [0.685, 6.05, 11.316], [3.622, 9.01, 17.003], [1.97, 3.516, 8.595], [2.603, 4.079, 9.968], [10.328, 1.296, 8.772], [8.047, 4.34, 6.392], [5.347, 2.832, 9.33], [7.188, 3.207, 7.114], [5.518, 9.542, 6.084], [3.498, 2.111, 20.805], [10.497, 0.64, 22.198], [3.599, 4.828, 18.566], [6.993, 2.11, 20.809], [5.243, 4.598, 22.574], [5.248, 7.039, 22.625], [5.224, 8.852, 19.016], [5.249, 9.847, 22.571], [8.47, 3.27, 18.976], [7.864, 5.642, 17.386], [8.964, 7.92, 15.44], [1.681, 7.822, 17.046], [5.602, 0.618, 17.973], [8.943, 7.231, 17.289], [10.494, 4.638, 20.617], [10.492, 7.362, 20.812], [0.003, 9.889, 20.613], [0.019, 9.266, 16.998], [1.75, 9.844, 22.568], [5.04, 7.426, 17.389], [3.495, 4.639, 20.619], [5.811, 2.559, 13.296], [10.496, 2.113, 20.811], [6.857, 4.415, 18.48], [3.038, 4.142, 16.556], [3.496, 7.359, 20.815], [8.744, 4.598, 22.573], [3.544, 1.493, 16.978], [7.0, 7.358, 20.806], [1.7, 2.577, 17.243], [2.996, 7.292, 13.495], [5.391, 0.868, 14.903], [1.75, 1.786, 22.621], [3.498, 0.64, 22.196], [3.636, 10.321, 18.43], [8.742, 7.042, 22.632], [6.862, 8.292, 17.135], [7.626, 1.679, 12.94], [8.773, 8.529, 18.944], [3.502, 9.884, 20.614], [6.996, 5.892, 22.202], [8.744, 3.228, 21.1], [4.97, 3.37, 15.039], [7.976, 0.259, 16.483], [6.025, 4.414, 12.657], [9.076, 0.617, 18.664], [6.995, 0.642, 22.2], [8.745, 8.478, 21.097], [5.401, 5.963, 18.732], [1.743, 4.594, 22.573], [8.75, 9.851, 22.565], [7.917, 9.606, 13.435], [8.79, 2.144, 17.361], [1.745, 8.475, 21.097], [2.062, 7.779, 15.087], [0.266, 6.541, 17.384], [4.974, 5.88, 16.062], [5.244, 1.791, 22.627], [5.245, 3.23, 21.1], [5.249, 8.476, 21.098], [1.74, 7.037, 22.627], [6.996, 9.888, 20.616], [10.491, 5.89, 22.203], [7.156, 9.803, 18.4], [1.717, 8.863, 18.942], [1.746, 3.228, 21.097], [3.493, 5.89, 22.204], [2.026, 3.51, 18.919], [8.744, 1.791, 22.627], [6.997, 4.636, 20.618], [9.231, 9.797, 15.327], [5.076, 3.416, 18.869], [4.774, 8.6, 14.167], [10.38, 3.2, 16.968], [5.318, 1.778, 16.485], [2.275, 0.41, 14.311], [5.576, 10.084, 12.205], [0.19, 10.121, 18.678], [1.56, 0.835, 18.402], [6.904, 2.861, 16.91], [6.212, 8.385, 13.077], [3.98, 0.036, 13.69], [7.222, 7.797, 9.804], [10.042, 0.324, 13.492]]}, "structure_after_r2SCAN": {"cell_angstrom": [10.5, 10.5, 28.0], "elements": "Si O O O O Si Si O O O Si O Si O O Si Si O Si Si O O O O O O O Si O O Si O O O O O O O Si O Si Si O O Si O Si O O O O Si O O O O Si O O O Si O O Si O O Si O O Si Si Si O Hf Hf O O O O O O O O Hf O Hf O O O O O Hf O Hf O Hf O O O O O Hf Hf O O Hf Hf O O O O O Hf Hf O O O O Hf Hf O O O O Hf Hf O O O O Hf Hf O O Hf Hf O Hf Hf O O O Hf O O O Ti O O Ti O O Ti Ti O O", "tags": "000001011011011100101010101100101100001101100101011011011110000110100100221222121111112221212121122121112212111222111122122112111222222112212211111111111111", "positions_angstrom": [[2.89, 8.423, 5.943], [7.888, 6.806, 6.291], [8.286, 2.009, 7.27], [9.665, 8.575, 5.795], [4.387, 8.602, 5.368], [0.778, 1.14, 14.153], [6.776, 9.222, 8.825], [4.213, 3.956, 9.678], [0.942, 2.61, 13.512], [8.072, 8.752, 7.961], [8.577, 0.363, 12.49], [9.842, 6.754, 10.565], [1.938, 3.24, 7.01], [6.555, 10.403, 9.836], [7.254, 6.842, 13.099], [8.359, 6.512, 9.84], [1.843, 8.073, 8.484], [3.144, 2.26, 6.53], [6.433, 5.865, 12.058], [1.388, 6.0, 6.485], [5.603, 2.01, 10.735], [4.971, 0.527, 5.778], [3.254, 6.664, 17.665], [1.742, 9.541, 5.586], [0.188, 4.726, 12.073], [8.966, 5.626, 8.48], [7.416, 5.565, 10.767], [0.804, 3.246, 12.03], [0.643, 9.047, 7.943], [0.4, 2.81, 6.706], [10.366, 0.953, 10.349], [2.182, 4.626, 6.247], [2.987, 9.303, 12.358], [10.284, 2.342, 11.164], [7.006, 9.18, 5.533], [5.868, 2.868, 6.222], [1.496, 6.551, 8.016], [10.315, 5.756, 6.187], [4.17, 4.742, 15.076], [5.161, 6.973, 11.956], [8.16, 8.385, 6.366], [5.297, 0.361, 10.753], [4.084, 1.551, 12.735], [10.125, 0.452, 6.315], [8.85, 5.644, 6.856], [2.23, 3.169, 11.244], [0.329, 9.528, 6.405], [2.198, 8.373, 10.006], [4.987, 1.571, 8.282], [9.06, 0.153, 10.938], [1.429, 7.051, 12.282], [9.874, 1.693, 7.287], [1.242, 0.184, 10.734], [3.83, 10.479, 10.195], [2.157, 7.042, 5.508], [0.005, 1.055, 15.562], [2.537, 9.72, 10.862], [1.905, 5.512, 10.294], [3.394, 5.254, 13.756], [5.635, 9.435, 7.698], [4.702, 1.822, 6.689], [6.578, 3.609, 8.584], [3.113, 8.473, 7.56], [0.674, 6.07, 11.282], [3.764, 9.057, 16.697], [1.97, 3.516, 8.595], [2.599, 4.088, 9.961], [10.328, 1.296, 8.772], [8.047, 4.34, 6.392], [5.341, 2.841, 9.321], [7.188, 3.207, 7.114], [5.518, 9.542, 6.084], [3.682, 2.112, 20.512], [10.681, 0.641, 21.905], [3.802, 4.864, 18.305], [7.177, 2.111, 20.517], [5.426, 4.599, 22.282], [5.432, 7.04, 22.333], [5.378, 8.821, 18.708], [5.433, 9.848, 22.278], [8.673, 3.24, 18.674], [8.044, 5.553, 17.028], [9.144, 7.829, 15.171], [1.814, 7.799, 16.82], [5.738, 0.612, 17.771], [9.086, 7.157, 17.017], [10.678, 4.639, 20.325], [10.676, 7.363, 20.52], [0.187, 9.89, 20.321], [0.176, 9.244, 16.712], [1.934, 9.845, 22.276], [5.173, 7.454, 17.038], [3.679, 4.64, 20.327], [5.819, 2.506, 13.137], [10.679, 2.114, 20.519], [7.061, 4.368, 18.181], [3.183, 4.196, 16.313], [3.68, 7.36, 20.522], [8.927, 4.599, 22.281], [3.694, 1.527, 16.789], [7.184, 7.358, 20.514], [1.878, 2.652, 17.026], [3.132, 7.205, 13.281], [5.452, 0.859, 14.736], [1.934, 1.787, 22.329], [3.682, 0.641, 21.904], [3.74, 10.309, 18.168], [8.926, 7.043, 22.34], [7.026, 8.243, 16.836], [7.662, 1.653, 12.819], [8.923, 8.507, 18.646], [3.686, 9.885, 20.322], [7.18, 5.893, 21.909], [8.928, 3.229, 20.807], [5.087, 3.38, 14.849], [8.032, 0.174, 16.266], [6.004, 4.374, 12.507], [9.246, 0.612, 18.37], [7.178, 0.643, 21.908], [8.929, 8.479, 20.805], [5.601, 5.935, 18.325], [1.927, 4.595, 22.281], [8.934, 9.852, 22.273], [7.945, 9.567, 13.268], [9.005, 2.12, 17.039], [1.929, 8.476, 20.805], [2.262, 7.676, 14.895], [0.418, 6.515, 17.168], [5.035, 5.984, 15.63], [5.427, 1.792, 22.335], [5.429, 3.231, 20.807], [5.432, 8.477, 20.806], [1.923, 7.038, 22.335], [7.18, 9.889, 20.324], [10.675, 5.891, 21.91], [7.299, 9.754, 18.118], [1.922, 8.901, 18.656], [1.93, 3.229, 20.805], [3.677, 5.891, 21.912], [2.205, 3.55, 18.675], [8.928, 1.792, 22.334], [7.181, 4.636, 20.326], [9.28, 9.719, 15.109], [5.259, 3.395, 18.534], [4.872, 8.576, 14.083], [10.576, 3.246, 16.711], [5.476, 1.789, 16.353], [2.224, 0.435, 14.305], [5.565, 10.09, 12.146], [0.336, 10.135, 18.388], [1.68, 0.858, 18.104], [7.108, 2.823, 16.617], [6.26, 8.39, 12.981], [3.967, 0.05, 13.678], [7.216, 7.823, 9.807], [10.084, 0.298, 13.303]]}, "run_times": ["melt and quench of 2 cells with the learned potential PET-MAD, 64 runs (156 atoms): 2,020 to 5,730 s each on 4 vCPUs (AMD EPYC, Intel Xeon).", "r²SCAN relaxation, 128 runs (156 atoms): 102 to 724 s each on 16 vCPUs (AMD EPYC, Intel Xeon).", "HSE06 single point, 4 runs (156 atoms): 364 to 575 s each on 16 vCPUs (AMD EPYC)."]}